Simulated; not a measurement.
{"fragment": "Cu(acac)2", "formula": "CuC10H14O4", "covered_by": "O*, 20 in the cell, or 10.9 a nm²", "abbreviations": {"acac": "acetylacetonate, C5H7O2"}, "face": "θ-CuAl₂(001)", "about": "Part of a network of reactions for the thermal atomic layer deposition of CuAl2 on itself. The slab was cut from the crystal at rev-vdW-DF2's lattice (a = 6.044, c = 4.870 Å), and is 7.1 Å thick, with its lowest 55% of atoms held and Al outermost. In rev-vdW-DF2 it had the lowest surface energy of 29 endings of 9 low-index faces that aren't polar, each in its smallest cell, at chemical potentials midway between those of the film's equilibria with its two neighbouring solids. In rev-vdW-DF2's tests of this slab with Cl, CO and an adatom, a finer k-mesh than the energies' moved an energy of adsorption by up to 0.07 eV (5.8%), a wider cell (where the site was the same) by 0.02 eV (1.8%), and more held layers by 0.10 eV (8.0%), where the percentages are of those energies' mean size. The film is taken to be this form of the crystal, though it may grow in another, or be amorphous.", "method": "Plane-wave PAW DFT in our DFT code. rev-vdW-DF2 made the structures and vibrations, from starts that learned potentials proposed, and r²SCAN+rVV10, optB88-vdW and RPBE are single points on those structures. optB88-vdW is close kin to rev-vdW-DF2, so their agreement shows little. RPBE has no dispersion, so it binds large fragments too weakly, to the slab and to each other. A star marks what is adsorbed. Energies are electronic, with no zero-point energy unless they say so. PET-MAD ran with D3 dispersion. The slab is Al80Cu30, with its lowest 60 atoms held, in a cell of 1.83 nm² by 25 Å, with a dipole correction. Its k-mesh is 2×2 shifted for structures and 3×3 for energies, which are extrapolated from a Gaussian smearing of 0.2 eV. Each energy had a search for lower electronic states. rev-vdW-DF2's also tested for a magnet, and the other methods have spin only where it found one. In a bond or a structure the slab's atoms are marked (s) and the layer's (l), and z is from the slab's highest atom under the layer alone. Atoms count as bonded within 1.22 times the sum of their covalent radii plus 0.1 Å, and hollows of different stacking aren't told apart. Wavenumbers are with the slab held still, so by the reduced mass the stretch of a bond to one of its atoms is too low, by up to about half where that atom is much the lighter. The layer is held still too, so the stretch of a heavy atom's bond to one of its light atoms can be several times too low. The layer's copies are spectators, and whatever the equation names is added to them. Every structure has that same count, which stay whole on the slab but are arranged anew, and its energy is taken against the layer alone, as its own search arranged it, which needn't be the lowest way. What is added can squeeze the spectators into the rest of a small cell, which can cost more than on a wide face at this coverage. Only a metal atom that is added, bare or in a complex, may bond to spectators, and not if one of its ligands is their like. Any other bond to one counts as another species, and so as another step. Whether such a layer would form, or last at a process's temperature, isn't tested here.", "the_layer_alone_in_rev-vdW-DF2": {"copies_by_their_bonds": {"O to 3 Al": 16, "O to 2 Al and 1 Cu": 3, "O to 4 Al": 1}, "copies_under_a_slab_atom": 1, "it_rebuilds_the_face": "It moves atoms of the slab by up to about 1.0 Å."}, "known_errors": ["Against 9 binding energies of H, O and small molecules on Ru, Rh and Ir, derived from measurements, the mean absolute error was 0.33 eV (29% of the mean size) in rev-vdW-DF2, 0.49 (43%) in r²SCAN+rVV10, 0.33 (29%) in optB88-vdW and 0.29 (25%) in RPBE. In rev-vdW-DF2, all of them were too strong. RPBE's error is mostly that of NH₃ and two alkanes, which it binds too weakly or not at all. In rev-vdW-DF2, 7 differences between them of over 0.2 eV (0.61 on average) were 25% off, and 100% had the right sign. So rev-vdW-DF2 missed our pass mark (0.2 eV and 25%, with differences under 50% off and 85% right in sign). Trends between faces are barely tested. No measured case had a halogen, a precursor or a large ligand, or was on Mo or a compound.", "In all 26 whole reactions that were checked against tabulated enthalpies (of metal halides, carbonyls and RuO₄), all four methods put the way from the gaseous precursor to the film too far uphill, by a mean 1.6 to 1.9 eV a molecule (47% to 57% of the mean size). Their spread doesn't show this error, and how it's shared among the steps is unknown.", "That check is of clean faces. Among spectators only two values were checked, water's binding among O on Ru and CO's barrier to burning among O on Rh (with 0.44 of a layer, against the measured 0.5), and the mean absolute error was 0.18 eV (20% of the mean size) in rev-vdW-DF2, 0.33 (37%) in r²SCAN+rVV10, 0.18 (21%) in optB88-vdW and 0.27 (30%) in RPBE. These are too few for a pass.", "A lower arrangement may exist. A fragment that is no step's reactant has seldom had such a start.", "Of 161 random states and tops on covered faces, a search twice as long from another seed found one lower by over 0.1 eV for 29 (18%), by 1.12 eV at most, and only a higher one for 25. It found one for 1 of the 2 that had none.", "In 14 random cases with no spin in the narrower cells, VASP's r²SCAN+rVV10 gave the saddles' heights over their two ends within 0.008 eV of this program's on average (1.0% of their mean size), and 0.04 eV at worst."], "search": "The learned potential PET-MAD relaxed 56 starts, and then 32 changes to the lowest. The starts brought the free molecule down onto the layer or into a hole in it, or took its poses from the clean face, so a lower form may lie behind a barrier. One more had DFT's state on the clean face, held while the spectators settled. Some were set aside, as one of the slab's atoms left its site (16 starts); it broke up (8 starts); two spectators came within bonding distance (3 starts). Another learned potential relaxed the lowest again. DFT relaxed 5 of the proposed structures.", "reaction": "Cu(acac)2(g) → Cu(acac)2*", "its_energy_eV": {"covered": {"rev-vdW-DF2": -4.12, "r²SCAN+rVV10": -4.6, "optB88-vdW": -4.69, "RPBE": -1.74, "range": "2.95 eV, 78% of their mean size (0.57 eV without RPBE)", "signs": "agree"}, "clean": {"rev-vdW-DF2": -4.62, "r²SCAN+rVV10": -4.73, "optB88-vdW": -4.96, "RPBE": -2.21}}, "rise_from_the_clean_face_eV": {"rev-vdW-DF2": 0.51, "r²SCAN+rVV10": 0.14, "optB88-vdW": 0.27, "RPBE": 0.46, "range": "0.37 eV, 107% of their mean size (0.37 eV without RPBE)", "signs": "agree"}, "entrance": "PET-MAD pressed the molecule through the layer onto the slab and lifted it off in several ways, and DFT relaxed only the highest point of the lowest one or two, with the height of its centre held and springs that keep its bonds from stretching far, which can raise it. A point whose layer then moved by over 0.8 Å is passed over, so the easiest way in may be lower. It lay 3.2 Å from the slab, and at -0.77 eV against the free molecule in rev-vdW-DF2. So no clear barrier over the gas was seen, but the potential may hide one further in. The layer moved by up to 0.3 Å in that relaxation, so a point further in may lie higher.", "in_rev-vdW-DF2": {"bonded": "Cu to 1 Al; O to 1 Al (×4)", "bonded_on_the_clean_face": "Cu to 4 Al and 1 Cu; O to 1 Al (×3); C to 1 Al; O to 2 Al", "bonds_to_the_slab_Å": {"Cu1–Al(s)": [2.99], "O7–Al(s)": [1.85], "O15–Al(s)": [1.91], "O21–Al(s)": [1.81], "O29–Al(s)": [1.81]}, "own_bonds_Å": {"C2–C6": 1.49, "Cu1–O7": 2.15, "C6–O7": 1.32, "C6–C8": 1.4, "C8–C10": 1.4, "C10–C11": 1.49, "Cu1–O15": 2.03, "C10–O15": 1.33, "C16–C20": 1.49, "Cu1–O21": 2.04, "C20–O21": 1.36, "C20–C22": 1.39, "C22–C24": 1.39, "C24–C25": 1.49, "Cu1–O29": 2.13, "C24–O29": 1.35}, "bader_charge_e": -1.67, "bader_charges_e": {"Cu1": 0.8, "C2": 0.02, "C6": 0.64, "O7": -1.3, "C8": -0.03, "C10": 0.63, "C11": 0.03, "O15": -1.28, "C16": 0.04, "C20": 0.52, "O21": -1.31, "C22": -0.02, "C24": 0.56, "C25": 0.03, "O29": -1.31}, "work_function_eV": {"the_layer_alone": 4.35, "with_it": 3.25}, "moment_of_the_cell_μB": 0.9, "to_the_nearest_spectators_Å": ["H3–O(l) 2.57", "O15–O(l) 2.68", "Cu1–O(l) 2.71"], "structure_Å": "Cu1 0.00 0.00 2.56; C2 3.83 -1.77 3.43; H3 4.41 -2.10 2.55; H4 3.27 -2.64 3.79; H5 4.53 -1.43 4.20; C6 2.89 -0.68 3.02; O7 1.86 -1.05 2.27; C8 3.05 0.64 3.43; H9 3.87 0.85 4.11; C10 2.24 1.72 3.08; C11 2.47 3.10 3.61; H12 1.55 3.49 4.07; H13 3.29 3.13 4.35; H14 2.73 3.78 2.78; O15 1.20 1.61 2.25; C16 -2.46 -2.98 4.17; H17 -1.52 -3.34 4.64; H18 -2.74 -3.73 3.42; H19 -3.24 -2.94 4.93; C20 -2.23 -1.66 3.53; O21 -1.21 -1.64 2.62; C22 -2.98 -0.52 3.83; H23 -3.77 -0.65 4.57; C24 -2.81 0.77 3.33; C25 -3.68 1.91 3.75; H26 -3.07 2.75 4.13; H27 -4.40 1.62 4.52; H28 -4.25 2.30 2.88; O29 -1.83 1.09 2.47; Al(s) -1.47 -1.98 0.86; Al(s) 1.80 -1.51 0.48; Al(s) 1.21 1.73 0.35; Al(s) -2.00 1.27 0.67; O(l) 5.72 -2.92 0.49; O(l) 3.09 1.96 0.38; O(l) 0.84 0.02 -0.01"}, "notes": ["Cu(acac)2* is bound differently on the clean face (Cu to 4 Al and 1 Cu; O to 1 Al (×3); C to 1 Al; O to 2 Al), so the two faces' values are of unlike states."], "doubts": ["Some of these results are doubtful; see the notes after them."], "notes_on_the_results": {"doubts": ["Cu(acac)2*, with the layer, moves an atom of the slab by about 1.71 Å, so it doesn't simply lie on the face as that was cut.", "In rev-vdW-DF2 4 of 5 starts of Cu(acac)2* didn't stay as they were. The lowest of those became Cu(acac)* + acac*, 1.03 eV below the given state, which may be short-lived.", "On PET-MAD 13 of 56 starts of Cu(acac)2* broke up, so it may split where it reaches the slab, as most of those starts put it in a ready hole in the layer. Its state is only the lowest that stayed whole.", "Cu(acac)2* on the clean face moves an atom of the slab by 0.89 Å, so it doesn't simply lie on the face as that was cut.", "On PET-MAD 29 of 64 starts of Cu(acac)2* on the clean face broke up, so it may split as it lands. Its state is only the lowest that stayed whole."]}, "run_times": ["a search for a fragment's layers with the learned potential PET-MAD (145 atoms): 3,817 s on 16 vCPUs (AMD EPYC).", "anneals by molecular dynamics, and relaxations with a learned potential, and not DFT (130 atoms): 143 s on one shared H100.", "relaxations with a learned potential, and not DFT, 2 runs (130 to 159 atoms): 1 to 2 s each on one shared H100.", "rev-vdW-DF2 relaxation of a slab in our DFT code, 10 runs (130 to 159 atoms): 97 to 1,174 s each on 16 vCPUs (AMD EPYC, Intel Xeon).", "rev-vdW-DF2 single point on a slab in our DFT code, with a search for lower electronic states, 5 runs (130 atoms): 48 to 740 s each on 16 vCPUs (AMD EPYC, Intel Xeon).", "a search for a fragment's poses with the learned potential PET-MAD (139 atoms): 1,261 s on 16 vCPUs (AMD EPYC).", "a search for a fragment's poses among spectators with the learned potential PET-MAD (159 atoms): 2,700 s on 16 vCPUs (Intel Xeon).", "a search for spectators' places around a held fragment with the learned potential PET-MAD (159 atoms): 466 s on 16 vCPUs (AMD EPYC).", "r²SCAN+rVV10 single point on a slab in our DFT code, with a search for lower electronic states, 2 runs (130 atoms): 498 to 858 s each on 16 vCPUs (Intel Xeon).", "optB88-vdW single point on a slab in our DFT code, with a search for lower electronic states, 2 runs (130 atoms): 87 to 195 s each on 16 vCPUs (AMD EPYC, Intel Xeon).", "RPBE single point on a slab in our DFT code, with a search for lower electronic states, 2 runs (130 atoms): 74 to 116 s each on 16 vCPUs (AMD EPYC, Intel Xeon).", "rev-vdW-DF2 single point on a slab in our DFT code, with a search for lower electronic states, 2 runs (159 atoms): 702 to 714 s each on 32 vCPUs (Intel Xeon).", "rev-vdW-DF2 force constants of an adsorbate by finite differences in our DFT code, 5 runs (159 atoms): 1,409 to 3,518 s each on 16 vCPUs (AMD EPYC, Intel Xeon).", "r²SCAN+rVV10 single point on a slab in our DFT code, with a search for lower electronic states, 2 runs (159 atoms): 199 to 428 s each on 32 vCPUs (AMD EPYC, Intel Xeon).", "optB88-vdW single point on a slab in our DFT code, with a search for lower electronic states, 2 runs (159 atoms): 206 to 287 s each on 32 vCPUs (AMD EPYC, Intel Xeon).", "RPBE single point on a slab in our DFT code, with a search for lower electronic states, 2 runs (159 atoms): 139 to 319 s each on 32 vCPUs (AMD EPYC, Intel Xeon).", "rev-vdW-DF2 relaxation with a molecule's height held in our DFT code, with the learned potential PET-MAD choosing the steps (159 atoms): 1,644 s on 16 vCPUs (Intel Xeon)."]}